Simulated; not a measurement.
{"formula": "MgIr2Si2", "space_group": "P4/nmm", "property": "orbital make-up of the electronic states", "method": {"name": "r²SCAN, with Löwdin's projections of the states", "program": "our DFT code", "known_error": "In our tests on 61 crystals, our DFT code and VASP agreed within 0.05 eV on a centre and 1 point on a share nine times in ten, but another choice of orbitals often changes a share by 10 to 60% of itself, and typically moves a centre by 0.1 eV, or by 0.3 for an early metal's d and 0.7 for a metal's p."}, "notes": ["Our DFT code projects the states on free atoms' orbitals, made orthogonal by Löwdin's method, and our own script averages over energy, so counts and shares are approximate.", "A shell's centre is the mean energy of the middle 80% of its filled states, over all its element's atoms, and its marks are the means around their 10% and 90% points. Its count includes its share of the bonds, so a formally empty shell has one too.", "Energies are from the Fermi level, and states are counted down to −12 eV, or −17 for Si 3p. A shell may have gaps between its marks, so its centre is a mean and needn't be a level. Weight in a distant band can pull a mark far out, and the centre too.", "Densities of states are of both spins, and are converged to about 5%, except beside narrow peaks and in dips. Those at the Fermi level are averaged over about 0.1 eV, so beside a steep edge they take in its tail.", "The rest of the states lies in shells that aren't named, such as most elements' outer s, or in no orbital, as between the atoms. Most metals' empty p shells aren't projected on, so their neighbours' counts and shares take in part of that weight.", "These states are calculated without spin–orbit coupling, which would split Ir 5d."], "structure": {"origin_choice": 2, "cell": {"a": 3.928, "c": 10.199}, "sites": [["Mg", "2c", 0.25, 0.25, 0.242], ["Ir", "2a", 0.75, 0.25, 0], ["Ir", "2c", 0.25, 0.25, 0.6373], ["Si", "2b", 0.75, 0.25, 0.5], ["Si", "2c", 0.25, 0.25, 0.8694]], "relaxed_in": "r²SCAN", "starting_structure": "a calculated one, made by putting other elements into a structure from the Materials Project or the Crystallography Open Database and relaxing it with the learned potential PET-OMat"}, "values": {"filled_shells": {"Ir 5d": {"electrons_per_atom": 8.2, "centre_eV": -3.78, "lower_mark_eV": -6.5, "upper_mark_eV": -1.6}, "Si 3p": {"electrons_per_atom": 2.9, "centre_eV": -4.88, "lower_mark_eV": -8.0, "upper_mark_eV": -1.3}}, "states_at_the_fermi_level_per_eV_per_atom": 0.26, "mean_states_per_eV_per_atom_in_ranges_from_the_fermi_level": {"−1.5 to 0 eV": 0.33, "−0.3 to 0 eV": 0.21, "0 to 0.3 eV": 0.32, "0 to 1.5 eV": 0.33}, "shares_at_the_fermi_level_percent": {"Ir 5d": 38, "Si 3p": 36, "the rest": 26}, "states_at_the_fermi_level_per_eV_per_atom_of_its_element": {"Ir 5d": 0.25, "Si 3p": 0.23}}, "ground_state": {"method": "r²SCAN", "program": "our DFT code", "energy_above_hull_meV_per_atom": 27, "magnetic_order": "none"}, "notes_on_the_results": {"notes": ["Within 1.5 eV of the Fermi level the density of states, per eV and atom and averaged over about 0.1 eV, is highest (0.56) at the lower end of that range. Within 1.5 eV of the Fermi level it is lowest (0.20) at −0.15 eV."]}, "run_times": {"this_property": ["Our DFT code, r²SCAN single point with density of states (10 atoms, 324 k-points, 2,023-point k-mesh for the density of states): 15 s on 16 vCPUs (AMD EPYC)."]}}